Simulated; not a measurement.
{"formula": "SrZrGe2O7", "space_group": "C2", "property": "lattice thermal conductivity", "of": {"temperature_K": 600}, "method": {"name": "the phonons' Boltzmann equation with three-phonon, four-phonon and isotope scattering, and wave-like tunnelling between branches, on forces from r²SCAN", "program": "The DFT code, phono3py 4.13 and FourPhonon 1.3, with our own scripts for the force constants", "known_error": "In our test of r²SCAN near 300 K on 7 crystals with such strongly damped phonons, it was typically a factor of 1.4 from the measured value, and mostly too low."}, "notes": ["The crystal is taken as perfectly ordered, and any mixing of its elements on one kind of site, as in a solid solution, would usually lower the conductivity, and greatly if their masses differ widely.", "The conductivity is a mean over directions, for the perfect lattice as it is at 0 K, whether or not that survives to this temperature.", "The force constants were fitted to the forces in 142 randomly displaced supercells, with Born charges found by perturbation theory with r²SCAN.", "The strongest bonds set the cubic forces' share, which says little of a loosely held atom.", "The carriers' medians are weighted by the heat that each mode carries, and that of the free path needn't be the product of the other two. These medians follow whichever modes still carry the heat, so more scattering can raise them.", "Branches are counted from the lowest at each wavevector.", "The phonons' mesh has 770 wavevectors, and a listed mode's share of the heat is that of all its equivalent wavevectors together. The modes nearest Γ also stand for the longer waves that the mesh misses, so their shares, and those of the lowest frequencies, depend on the mesh. The four-phonon rates are sampled at random, so the lifetime and share of a mode that is scattered mostly that way can be far off.", "Tunnelling between branches is in the conductivity, and is left out of the shares of the heat and of the medians.", "Wavevectors q are in the reciprocal axes of the conventional cell.", "The remaining notes are on the crystal's structure and ground state.", "The gap in r²SCAN is typically 20 to 30% too narrow, by our tests."], "caution": "Some of these results are doubtful; see the notes after them.", "structure": {"cell": {"a": 7.211, "b": 8.888, "c": 4.859, "beta": 100.09}, "sites": [["Sr", "2a", 0, 0, 0], ["Zr", "2a", 0, 0.5952, 0], ["Ge", "4c", 0.2166, 0.2725, 0.4275], ["O", "2b", 0, 0.1961, 0.5], ["O", "4c", 0.1225, 0.7788, 0.2642], ["O", "4c", 0.1776, 0.4395, 0.2353], ["O", "4c", 0.2182, 0.6301, 0.7848]], "relaxed_in": "r²SCAN", "starting_structure": "a calculated one from the Open Quantum Materials Database"}, "values": {"conductivity_W_per_m_K": 1.6, "conductivity_by_axis_W_per_m_K": {"a": 1.8, "b": 1.2, "c": 1.8}, "principal_conductivities_W_per_m_K": [1.2, 1.6, 1.9], "isotopically_pure_conductivity_W_per_m_K": 1.6, "conductivity_in_100_nm_grains_W_per_m_K": 1.5, "conductivity_by_axis_within_one_100_nm_grain_W_per_m_K": {"a": 1.7, "b": 1.2, "c": 1.6}, "frequency_below_which_heat_is_carried_in_100_nm_grains_cm-1": {"50%": 97, "90%": 350}, "percent_of_heat_by_the_lowest_three_branches_in_100_nm_grains": 47, "lattice_thermal_diffusivity_mm2_per_s": 0.59, "isochoric_heat_capacity_MJ_per_m3_K": 2.72, "heat_carriers": {"median_free_path_nm": 2.1, "median_speed_km_per_s": 2.6, "median_lifetime_ps": 0.86, "percent_of_heat_capacity_that_carries_half_the_heat": 1.8}, "frequency_below_which_heat_is_carried_cm-1": {"50%": 91, "90%": 330}, "percent_of_heat_by_frequency_cm-1": {"0 to 50": 35, "50 to 100": 21, "100 to 150": 12, "150 to 200": 8, "200 to 250": 5, "250 to 300": 7, "300 to 350": 3, "350 to 400": 4, "400 to 450": 1, "over 450": 4}, "percent_of_heat_by_branch": {"1": 20, "2": 18, "3": 14, "4": 9, "5": 2, "6": 3, "7 to 33": 33}, "modes_that_carry_the_most_heat": [{"branch": 3, "at": "q = (0, 0, 1/11)", "equivalent_wavevectors": 2, "frequency_cm-1": 40, "speed_km_per_s": 6.4, "lifetime_ps": 7.0, "percent_of_heat": 3.4}, {"branch": 1, "at": "q = (0, 0, 1/11)", "equivalent_wavevectors": 2, "frequency_cm-1": 23, "speed_km_per_s": 4.1, "lifetime_ps": 13, "percent_of_heat": 2.7}, {"branch": 1, "at": "q = (1/7, 0, 0)", "equivalent_wavevectors": 2, "frequency_cm-1": 23, "speed_km_per_s": 3.7, "lifetime_ps": 15, "percent_of_heat": 2.6}, {"branch": 1, "at": "q = (0, 1/5, 1/11)", "equivalent_wavevectors": 4, "frequency_cm-1": 26, "speed_km_per_s": 2.6, "lifetime_ps": 16, "percent_of_heat": 2.5}, {"branch": 2, "at": "q = (0, 0, 1/11)", "equivalent_wavevectors": 2, "frequency_cm-1": 24, "speed_km_per_s": 3.5, "lifetime_ps": 14, "percent_of_heat": 2.0}, {"branch": 1, "at": "q = (0, 1/5, 0)", "equivalent_wavevectors": 2, "frequency_cm-1": 20, "speed_km_per_s": 2.6, "lifetime_ps": 15, "percent_of_heat": 1.6}, {"branch": 1, "at": "q = (1/7, 1/5, 0)", "equivalent_wavevectors": 4, "frequency_cm-1": 28, "speed_km_per_s": 2.9, "lifetime_ps": 7.8, "percent_of_heat": 1.6}, {"branch": 3, "at": "q = (0, 1/5, 0)", "equivalent_wavevectors": 2, "frequency_cm-1": 42, "speed_km_per_s": 5.4, "lifetime_ps": 3.5, "percent_of_heat": 1.5}], "heat_capacity_weighted_anharmonic_linewidth_percent_of_frequency": 7.2, "cubic_forces_at_classical_thermal_displacements_percent_of_harmonic": 21, "four_phonon_percent_of_heat_carrying_phonons_scattering": 27, "tunnelling_percent_of_conductivity": 39}, "ground_state": {"method": "r²SCAN", "program": "dft", "energy_above_hull_meV_per_atom": 12, "magnetic_order": "none"}, "notes_on_the_results": {"notes": ["The direction of the lowest principal value lies along b.", "The conductivity would be 31% higher without four-phonon scattering, and unchanged in the relaxation-time approximation.", "Our own correction for the longest sound waves, which phono3py's mesh samples poorly, gives 7% of the conductivity.", "The grains' walls are taken to scatter every phonon. The conductivity in grains includes 0.62 W/(m K) of tunnelling, which was calculated again with the walls' scattering added to the modes' widths. The values by axis within one grain include tunnelling.", "Tunnelling isn't calculated again for the mean values without four-phonon scattering and with one isotope of each element, but is held at 0.62 W/(m K).", "By the fitted force constants, the lowest optical mode at Γ is 59 cm⁻¹, moving the atoms mostly along c, with 73% of its kinetic energy on Sr; and the lowest mode of the waves that double the cell, at q = (1/2, 1/2, 0), is 49 cm⁻¹, with 47% of its kinetic energy on Sr, 22% on Ge, 17% on O and 15% on Zr. A mode can be low because its atoms are heavy, so these shares needn't show which atom is held most loosely.", "At 600 K its phonons are strongly damped. Heat then also shifts their frequencies, which is left out, and can change the value by a third or more.", "A separate calculation of its harmonic spectrum, by frozen waves, found no imaginary mode at its own wavevectors."]}, "run_times": {"this_property": ["Drawing of randomly displaced supercells: 2 s on 4 vCPUs (Intel Xeon).", "r²SCAN single point, 118 runs: from 9 s (33 atoms, 6 k-points) to 28 s (55 atoms, 6 k-points) on 4 vCPUs (AMD EPYC), summing to 34 min.", "r²SCAN single point, 28 runs: from 7 s (44 atoms, 12 k-points) to 18 s (55 atoms, 12 k-points) on 16 vCPUs (AMD EPYC), summing to 4.7 min.", "r²SCAN DFPT permittivity and Born charges with their ground state (11 atoms, 64 k-points, further k-points of its own for the field's response): 13 s on 16 vCPUs (AMD EPYC).", "phono3py and FourPhonon, phonon Boltzmann transport with three-phonon scattering and randomly sampled four-phonon processes, after a fit of force constants to given forces (11 atoms, 770 three-phonon q-points): 10 min on 16 vCPUs (AMD EPYC).", "Together these used 6.3 vCPU-hours."]}}